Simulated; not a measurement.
{"formula": "Sc11Nb3O24", "space_group": "P1", "property": "point defect", "of": {"defect": "N on O's site", "site": ["O", "1a", 0.588, 0.6626, 0.6169]}, "method": {"name": "r²SCAN supercell at one k-point, searched from several starting structures in PBEsol, relaxed in VASP, given its energies by single points in our DFT code, corrected for its size, and set against HSE06's band edges", "program": "VASP 6.6.1 for the supercells' structures, with our DFT code for their energies, our DFT code for the band edges and the permittivity, and pydefect 0.10.1 for the correction", "known_error": "Twenty-four acceptors' levels were 0.26 eV from measured ones on average, and mostly too deep; formation energies were 0.5 eV off for Schottky and Frenkel pairs, nearly all in halides, and a like calculation of neutral oxygen vacancies was 0.8 eV off. All those tests but the oxygen vacancies' had VASP's energies for the supercells, and not our DFT code's. The cells weren't relaxed again in our DFT code, which would usually change the energies only slightly. A capture's relaxation and emission peak are more sensitive to that."}, "notes": ["Charges from +3 to −1 were calculated, in a supercell of 114 atoms whose images lie 9.3 Å apart. There, at one mean-value k-point, away from Γ, VASP relaxed 17 defect structures with PBEsol, and then, with r²SCAN, the best at each charge that the defect held. A relaxation stops, often at its first step in the second functional, once it is predicted to gain under 4 meV more in the first or 8 meV in the second, and that gain is counted. One that runs out of steps may have up to 50 meV left. The size correction (after Kumagai and Oba) uses a static permittivity of 25 to 35 by axis. Of three sites it is on the one that is lowest at a charge of −1, by 0.24 and 0.92 eV in PBEsol. Its other charges were started only there, and on another site its levels may differ. Of the 24 sites that O has, only three were calculated.", "Its structure at a charge of +1 isn't described here, and may differ by bonds that are broken or made. No charge more positive than +3 was calculated, though it may reach one, so a level may be missing, and the formation energy too high. Only the nearest neighbours are listed, so longer bonds may be left out. In such a compound of Nb, HSE06's gap may be too wide as well as too narrow, and the levels' depths err with it. The edges' error also passes into the formation energies of charged states, and of those with a shallow or localised carrier.", "The remaining notes are on the crystal's structure and ground state.", "In a wide-gap oxide of Ti, V, Nb, Ta, Mo or W, the gap in r²SCAN is typically 0 to 15% below the measured edge of absorption, by our tests."], "caution": "Some of these results are doubtful; see the notes after them.", "structure": {"cell": {"a": 7.866, "b": 7.887, "c": 7.921, "alpha": 71.33, "beta": 72.25, "gamma": 72.31}, "sites": [["Sc", "1a", 0, 0, 0], ["Sc", "1a", 0.02, 0.7955, 0.6767], ["Sc", "1a", 0.1776, 0.3567, 0.8835], ["Sc", "1a", 0.2123, 0.1602, 0.5556], ["Sc", "1a", 0.3159, 0.971, 0.2177], ["Sc", "1a", 0.4994, 0.4954, 0.4864], ["Sc", "1a", 0.5347, 0.2833, 0.176], ["Sc", "1a", 0.6789, 0.8613, 0.3817], ["Sc", "1a", 0.7099, 0.6495, 0.0634], ["Sc", "1a", 0.8231, 0.4649, 0.7112], ["Sc", "1a", 0.8914, 0.1789, 0.3511], ["Nb", "1a", 0.0995, 0.5815, 0.2858], ["Nb", "1a", 0.3928, 0.6759, 0.8419], ["Nb", "1a", 0.6062, 0.0791, 0.7762], ["O", "1a", 0.0194, 0.2416, 0.7842], ["O", "1a", 0.0208, 0.3498, 0.4033], ["O", "1a", 0.0982, 0.1642, 0.1095], ["O", "1a", 0.1123, 0.9897, 0.4583], ["O", "1a", 0.1904, 0.8041, 0.1544], ["O", "1a", 0.2032, 0.8935, 0.7818], ["O", "1a", 0.2502, 0.5063, 0.0333], ["O", "1a", 0.2794, 0.5882, 0.6887], ["O", "1a", 0.3298, 0.4332, 0.3643], ["O", "1a", 0.3787, 0.2137, 0.6912], ["O", "1a", 0.4371, 0.0641, 0.3713], ["O", "1a", 0.4749, 0.1511, 0.0073], ["O", "1a", 0.52, 0.7443, 0.285], ["O", "1a", 0.5157, 0.8382, 0.8952], ["O", "1a", 0.588, 0.6626, 0.6169], ["O", "1a", 0.6056, 0.4887, 0.9466], ["O", "1a", 0.6918, 0.3027, 0.6441], ["O", "1a", 0.6911, 0.4024, 0.2686], ["O", "1a", 0.742, 0.9841, 0.5552], ["O", "1a", 0.7774, 0.0793, 0.1919], ["O", "1a", 0.8303, 0.9384, 0.8685], ["O", "1a", 0.8809, 0.7072, 0.1903], ["O", "1a", 0.9333, 0.5636, 0.8676], ["O", "1a", 0.9698, 0.6586, 0.5079]], "relaxed_in": "r²SCAN", "starting_structure": "a calculated one from the Materials Project"}, "values": {"host_band_gap_eV": 4.8, "stable_charges": null, "transition_levels": [{"charges": "+3/+2", "above_valence_band_eV": null, "below_conduction_band_eV": null}, {"charges": "+2/+1", "above_valence_band_eV": null, "below_conduction_band_eV": null}, {"charges": "+1/-1", "above_valence_band_eV": null, "below_conduction_band_eV": null}], "formation_energy_with_fermi_level_at_valence_band_top_eV": {"+3": null, "+2": null, "+1": null, "0": 2.75, "-1": 4.35}, "formation_energy_with_fermi_level_in_mid_gap_eV": 1.95, "growth_for_these_energies": {"favours_the_defect": "most", "chemical_potentials_from_elements_at_0_K_eV": {"N": -1.03, "O": -3.55}, "in_equilibrium_with": ["the phases into which the crystal would decompose, in its place", "N₂ gas at 1000 K and 1 bar", "solid Sc₂O₃ from the Materials Project", "solid ScNbO₄ from the Materials Project", "solid NbN from the Materials Project"]}, "unpaired_electrons": {"+3": null, "+2": null, "+1": 0, "-1": 0}, "capture_of_a_carrier": {"charge_before": 0, "captures": "electron", "zero_phonon_line_eV": 3.2, "relaxation_energy_eV": 1.33, "mean_phonon_energy_meV": 59, "huang_rhys_factor": null, "classical_barrier_to_nonradiative_capture_eV": null, "emission_peak_if_radiative_eV": 1.87, "emission_width_at_300_K_eV": 0.73}}, "ground_state": {"method": "r²SCAN", "program": "our DFT code", "energy_above_hull_meV_per_atom": 8, "magnetic_order": "none"}, "notes_on_the_results": {"notes": ["Aligned by the mean electrostatic potential, HSE06's valence-band top lies 0.67 eV below r²SCAN's, and its conduction-band bottom 0.46 eV above r²SCAN's, whose gap is 3.67 eV with the supercell's settings. Unless it is said below, a deep level stays put while those edges move, so its depth changes by that edge's shift.", "The formation energies and levels are from single points in our DFT code with r²SCAN, at the same k-point, on the structures that VASP relaxed: the perfect cell's and the defect's at charges of +3, +2, +1, 0 and −1. The elements' energies are our DFT code's too, as the chemical potentials are. The structures, the spins, the orbitals that decide which states count and the relaxation that follows a capture are VASP's. So are r²SCAN's own gap and band edges above, and the energy by which the perfect crystal traps a carrier, which therefore compares only roughly with the energies here.", "At a charge of −1, it has 1 Nb at 1.87 Å and 3 Sc at 2.10 to 2.22 Å, where O had 1 Nb at 1.97 Å and 3 Sc at 2.11 to 2.27 Å. At a charge of +2, with one unpaired electron and 60% of the atoms' spin on one N, it has 1 O at 1.35 Å, 1 Nb at 2.10 Å and 1 Sc at 2.25 Å, where O had 1 Nb at 1.97 Å and 3 Sc at 2.11 to 2.27 Å (of which 2 Sc are now 2.61 to 3.24 Å away), and lies 0.9 Å off the site. At a charge of +3, it has 2 O at 1.46 Å, 1 Nb at 2.04 Å and 1 Sc at 2.33 Å, where O had 1 Nb at 1.97 Å and 3 Sc at 2.11 to 2.27 Å (of which 2 Sc are now 2.95 to 3.49 Å away), and lies 1.3 Å off the site.", "These energies put the crystal 8 meV per atom above its competing phases of other formulas, which is within the functional's error, so it is taken as level with them, which narrows the chemical potentials' range or fixes them.", "At a charge of 0 the defect can capture an electron from the conduction-band bottom, which frees 3.20 eV. The atoms then move, by 2.8 amu^½ Å in mass-weighted distance, and give 1.33 eV to phonons, so the emission peaks at 1.87 eV. Of that relaxation, 0.30 eV is the correction for the cell's size, mostly for the ions' polarisation beyond it. The motion and its forces are only those within the cell. By the forces that set off that motion, the phonons' mean energy is 59 meV. That makes the band 0.66 eV wide at half its height in the cold, and 0.73 eV at 300 K. The classical barrier to capture and the Huang–Rhys factor are too sensitive to the small forces that were left on the initial structure to be given. Any error in HSE06's gap passes into these energies. This capture is at the level (0/−1), 1.60 eV above the valence-band top and 3.20 eV below the conduction-band bottom. That isn't among the levels above, since the state at a charge of 0 misses being stable by 0.32 eV where it comes nearest. In that state, with one unpaired electron and 60% of the atoms' spin on one N, it has 1 Nb at 1.99 Å and 3 Sc at 2.14 to 2.41 Å, where O had 1 Nb at 1.97 Å and 3 Sc at 2.11 to 2.27 Å. Stiff modes rule the phonons' mean energy, so a Huang–Rhys factor made from it would be a lower bound. The electron is taken from its band's edge, though by this method it first traps itself in this crystal, by 0.76 eV, which would lower the zero-phonon line by as much. In our tests in GaN, this method's emission peaks were 0.15 to 0.9 eV too low.", "The closed shell at a charge of +1 came out unstable beside a stable open one, from whose structure it wasn't started. So a lower form or spin of it may have been missed, and its energy and levels aren't settled.", "These numbers aren't settled, and are only for information. With the Fermi level at the valence-band top, the formation energy came out at 0.71 eV at a charge of +1.", "N₂ and O₂ are taken as no richer than at 1000 K and 1 bar, and all else is at 0 K. With the Fermi level near enough to the valence-band top, or less than 0.45 eV below the conduction-band bottom, its energy is below zero, so it would form until it had pushed the Fermi level back.", "With two or more holes, this defect may have a lower structure than the search found, since the atoms around it can then bond or move in more ways than were tried. So the values that this is likeliest to change aren't given, and the others are for the structures that were found."]}, "run_times": {"this_property": ["Our DFT code, r²SCAN single point (38 atoms, 3×3×3 k-mesh): 71 s on 4 vCPUs (AMD EPYC).", "Our DFT code, HSE06 single point with band energies (38 atoms, 12 k-points, bands at 3 k-points): 5.1 min on 16 vCPUs (Intel Xeon).", "Our DFT code, r²SCAN single point with band energies (38 atoms, 60 k-points, bands at 4 k-points): 29 s on 16 vCPUs (AMD EPYC).", "Our DFT code, r²SCAN DFPT Γ-point phonons, permittivity and Born charges with their ground state (38 atoms, 3×3×3 k-mesh, further k-points of its own for the field's response): 4.9 min on 16 vCPUs (AMD EPYC).", "pydefect, finite-size charge corrections, 20 runs: 3 to 4 s each on 4 vCPUs (AMD EPYC), summing to 61 s.", "Our DFT code, r²SCAN single point, 6 runs (114 atoms, 1 k-point): from 89 s (charged cell) to 3.5 min (spin-polarised, charged cell) on 4 vCPUs (Intel Xeon), summing to 13 min.", "Its runs, timed or not, include those on the perfect crystal, and any on an element, but not those behind its hull of competing phases."]}}